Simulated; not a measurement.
{"material": "amorphous SiO₂/largely crystalline HfO₂ with an oxide layer of 75% V and 25% Lu", "family": "dipole layers between amorphous silica and largely crystalline hafnia", "design": {"dopant": "Lu", "codopant": "V", "share": 75}, "added_cations_1e14_per_cm2": {"Lu": 1.81, "V": 5.44}, "method": "Learned potentials made this structure. NEP89 quenched the two films, and PET-MAD relaxed them, and then, with every mass set to 25 u, melted the middle of the stack at 5000 K, held it at 3200 K for 4.5 ps, cooled it to 1400 K in 9 ps and then to 100 K, and relaxed it. r²SCAN at 500 eV (PAW, Γ point, dipole correction) then relaxed it for up to 12 steps, towards 0.12 eV/Å. Atoms tagged 0 stayed where the potentials put them, and those tagged 2 moved as one body. The undoped stacks' and crystalline oxides' values were calculated beforehand in the DFT code, with the same PAW files. A threshold shift is the vacuum step of a blank, which is the same stack with a layer of HfO₂, less this stack's.", "check_against_measurements": "This method missed its check: for six elements, differences between mean shifts were 0.32 V off, where 0.25 was allowed and predicting no change gives 0.44. That supports a large change's direction, and not its size. The other quantities are unchecked. No measured shift was compared for Lu. No measured shift was compared for V.", "limits": "There is no silicon channel, gate metal or fixed charge, and the layer was put at the interface by hand. The potentials have no explicit long-range electrostatics. PET-MAD's energies favour large dipoles more than r²SCAN's do, so it probably exaggerates differences between layers. The slab's free faces can set its gap. The melt's height is fixed by an assumed volume for each oxide, which the added thickness mostly repeats.", "note": "This is one small glass. Its step scatters from glass to glass by 0.6 to 1.2 V, depending on the layer, so only the mean of many is a prediction. A state's shares are as the DFT code divides it among the atoms, and another division would give other shares.", "zero_of_the_shifts": "The blank only adds HfO₂ to HfO₂, which should shift nothing, yet its vacuum step lies 0.26 ± 0.05 V from that of the stack with no layer, for an unknown cause. So the zero of these shifts is unsure by about that much, and those from the blank were mostly more negative than the measured ones. This layer's mean shift is negative from the blank and positive from the stack with no layer, so the calculation doesn't show which way it moves a threshold.", "threshold_shift_of_all_cells_V": {"mean": -0.112, "standard_error": 0.066, "cells": 127, "mean_from_the_stack_with_no_layer": 0.15}, "r2SCAN": {"vacuum_step_hafnia_less_silica_eV": -1.081, "slab_gap_eV": 2.094, "highest_filled_state_shares": {"O": 0.9, "Si": 0.0, "Hf": 0.03, "Lu": 0.05, "V": 0.02}, "lowest_empty_state_shares": {"O": 0.26, "Si": 0.0, "Hf": 0.03, "Lu": 0.0, "V": 0.71}, "threshold_shift_V": -0.021, "largest_force_left_eV_per_angstrom": 0.094, "dopants": {"Lu": {"effective_coordination_number": 5.56, "oxygen_bond_angstrom": 2.213, "share_of_its_oxygens_on_Si": 0.0, "share_of_its_oxygens_on_Hf": 0.83}, "V": {"effective_coordination_number": 3.78, "oxygen_bond_angstrom": 1.712, "share_of_its_oxygens_on_Si": 0.23, "share_of_its_oxygens_on_Hf": 0.55}}, "Si_O_Si_bridges": 45, "oxygens_on_one_Si": 6, "O_O_bonds": 0}, "structure_from_the_learned_potentials": {"cell_angstrom": [10.5, 10.5, 30.0], "elements": "O Si O Si O O Si Si O Si O Si O O O O Si O O O O Si Si O O O Si O O O O O Si O O O O Si O O O O Si O O Si Si Si O O O Si O O Si O O O O O O Si Si O O O O O Si Si Si Si O O O O O Hf O Hf O Hf O O O O Hf O O O Hf O O O Hf Hf O O O O O Hf O O O Hf O O O O O Hf Hf Hf Hf Hf Hf O O Hf O O O O Hf Hf O Hf O O Hf O Hf O O O O Hf Hf Hf O O O O O O O Lu O O V O O O O V V V O O O O V O Lu O O O V O", "tags": "11000111100000111010100001100110101010001001010000001100100111111111110012121112111122121221121111122122122212211212212221221212222211112212121111111111111111111111111111", "positions_angstrom": [[3.243, 0.125, 13.055], [6.203, 2.267, 11.297], [5.775, 4.204, 5.629], [0.482, 7.724, 6.272], [7.397, 4.171, 7.639], [2.801, 3.952, 10.138], [7.887, 10.317, 11.68], [3.887, 9.478, 14.016], [6.583, 3.569, 12.226], [7.151, 4.893, 6.192], [1.87, 5.605, 8.508], [2.647, 4.184, 8.518], [4.549, 8.046, 6.53], [10.038, 4.964, 7.504], [6.747, 2.5, 9.748], [6.758, 5.333, 10.504], [6.338, 6.727, 9.878], [0.224, 9.252, 5.728], [7.685, 7.603, 9.672], [6.677, 8.81, 7.643], [4.586, 1.889, 11.428], [1.114, 0.074, 6.181], [10.056, 5.0, 5.873], [2.691, 8.866, 8.433], [0.391, 0.531, 7.549], [1.232, 5.474, 11.836], [2.661, 4.675, 11.606], [0.072, 7.45, 7.848], [1.223, 1.496, 5.4], [10.089, 5.605, 9.927], [9.175, 7.391, 14.214], [8.544, 4.627, 5.368], [2.462, 9.14, 9.985], [0.797, 4.043, 5.392], [1.666, 1.302, 11.401], [3.434, 2.932, 5.684], [7.2, 10.087, 10.191], [5.918, 7.465, 7.161], [4.088, 4.281, 7.783], [10.306, 6.548, 5.39], [9.598, 4.514, 16.786], [8.363, 1.619, 7.734], [0.286, 5.98, 8.528], [10.405, 3.334, 11.805], [2.669, 10.062, 6.234], [7.247, 5.026, 12.017], [9.507, 0.617, 8.356], [7.537, 9.067, 8.989], [5.611, 6.534, 8.454], [2.092, 7.518, 6.22], [8.942, 9.605, 8.461], [4.738, 3.371, 6.586], [7.055, 1.131, 12.101], [10.009, 1.3, 9.738], [7.131, 2.637, 8.124], [1.788, 3.089, 7.646], [8.86, 5.237, 12.122], [5.706, 2.26, 7.357], [6.842, 6.506, 6.224], [6.913, 4.578, 16.203], [0.94, 9.608, 10.286], [0.306, 0.482, 10.892], [4.036, 7.343, 11.729], [5.348, 7.568, 10.827], [3.827, 5.74, 11.941], [2.736, 7.833, 10.894], [4.247, 8.197, 13.076], [3.518, 10.289, 10.43], [3.29, 0.878, 11.614], [10.253, 4.931, 11.385], [1.808, 2.898, 6.008], [3.081, 8.616, 6.868], [3.765, 8.209, 18.678], [1.992, 9.035, 24.628], [1.436, 8.689, 17.532], [5.493, 9.033, 24.624], [3.61, 5.532, 18.877], [1.953, 9.434, 19.313], [0.068, 9.874, 15.006], [3.743, 2.636, 24.19], [5.554, 2.69, 20.709], [7.973, 3.162, 16.952], [6.746, 7.881, 15.06], [0.615, 4.222, 14.561], [3.746, 4.105, 22.799], [7.245, 4.104, 22.808], [3.762, 1.552, 20.486], [2.001, 6.592, 24.572], [8.937, 5.892, 20.887], [0.242, 4.108, 22.811], [7.242, 2.631, 24.194], [6.589, 5.979, 18.679], [0.286, 0.564, 19.189], [8.992, 6.591, 24.579], [3.757, 6.821, 20.439], [8.946, 9.747, 19.223], [3.663, 2.932, 19.022], [4.79, 6.729, 16.493], [2.038, 5.373, 20.981], [1.996, 3.784, 24.62], [7.247, 1.379, 22.608], [5.525, 9.514, 19.282], [3.751, 6.633, 22.614], [0.235, 1.382, 22.613], [7.364, 3.146, 18.822], [5.495, 5.222, 23.096], [0.24, 9.354, 22.814], [7.246, 6.632, 22.617], [8.571, 7.222, 17.042], [3.741, 9.353, 22.807], [8.991, 3.782, 24.628], [6.784, 6.479, 16.717], [0.308, 6.637, 20.454], [3.744, 7.884, 24.2], [2.081, 4.259, 19.164], [0.242, 7.887, 24.207], [8.993, 5.223, 23.104], [1.989, 0.238, 21.023], [5.494, 1.339, 24.56], [7.243, 7.884, 24.204], [3.742, 1.378, 22.608], [7.462, 8.45, 19.479], [7.245, 9.351, 22.81], [5.494, 6.589, 24.573], [3.092, 7.58, 16.782], [0.241, 2.635, 24.198], [5.489, 0.223, 20.94], [5.494, 10.467, 23.091], [0.245, 6.634, 22.622], [8.991, 9.034, 24.632], [1.991, 10.47, 23.097], [5.49, 3.781, 24.62], [7.098, 6.732, 20.46], [2.079, 7.92, 20.628], [1.678, 3.718, 17.15], [9.434, 1.939, 16.133], [1.991, 1.343, 24.564], [8.991, 10.471, 23.098], [7.313, 1.767, 20.477], [1.996, 5.224, 23.098], [8.952, 0.2, 21.012], [8.989, 1.34, 24.571], [0.776, 1.673, 13.894], [5.464, 5.449, 20.958], [9.402, 2.565, 20.493], [0.61, 5.59, 18.826], [3.708, 0.129, 19.077], [10.27, 7.952, 16.222], [6.77, 6.174, 13.052], [7.201, 0.445, 19.02], [0.676, 4.708, 16.256], [5.375, 8.009, 20.669], [9.517, 0.047, 11.825], [2.642, 3.475, 12.728], [7.876, 10.358, 15.007], [0.247, 1.567, 20.633], [9.413, 0.26, 15.759], [0.966, 3.087, 13.243], [7.527, 9.006, 12.563], [1.383, 6.359, 16.186], [5.932, 9.591, 17.156], [1.592, 2.663, 20.458], [7.628, 7.632, 13.685], [3.101, 8.898, 15.289], [5.41, 4.179, 19.174], [10.334, 8.427, 19.716], [6.537, 1.677, 16.367], [5.169, 10.342, 14.6], [6.331, 0.081, 15.852], [9.306, 9.86, 17.213]]}, "structure_after_r2SCAN": {"cell_angstrom": [10.5, 10.5, 30.0], "elements": "O Si O Si O O Si Si O Si O Si O O O O Si O O O O Si Si O O O Si O O O O O Si O O O O Si O O O O Si O O Si Si Si O O O Si O O Si O O O O O O Si Si O O O O O Si Si Si Si O O O O O Hf O Hf O Hf O O O O Hf O O O Hf O O O Hf Hf O O O O O Hf O O O Hf O O O O O Hf Hf Hf Hf Hf Hf O O Hf O O O O Hf Hf O Hf O O Hf O Hf O O O O Hf Hf Hf O O O O O O O Lu O O V O O O O V V V O O O O V O Lu O O O V O", "tags": "11000111100000111010100001100110101010001001010000001100100111111111110012121112111122121221121111122122122212211212212221221212222211112212121111111111111111111111111111", "positions_angstrom": [[3.099, 0.046, 12.978], [6.196, 2.252, 11.296], [5.775, 4.204, 5.629], [0.482, 7.724, 6.272], [7.397, 4.171, 7.639], [2.81, 3.945, 10.135], [7.899, 10.322, 11.67], [3.69, 9.445, 14.019], [6.558, 3.565, 12.218], [7.151, 4.893, 6.192], [1.87, 5.605, 8.508], [2.647, 4.184, 8.518], [4.549, 8.046, 6.53], [10.038, 4.964, 7.504], [6.744, 2.494, 9.747], [6.764, 5.328, 10.487], [6.334, 6.73, 9.883], [0.224, 9.252, 5.728], [7.682, 7.604, 9.67], [6.677, 8.81, 7.643], [4.587, 1.853, 11.45], [1.114, 0.074, 6.181], [10.056, 5.0, 5.873], [2.691, 8.866, 8.433], [0.391, 0.531, 7.549], [1.228, 5.452, 11.837], [2.665, 4.674, 11.601], [0.072, 7.45, 7.848], [1.223, 1.496, 5.4], [10.097, 5.584, 9.927], [9.04, 7.395, 14.311], [8.544, 4.627, 5.368], [2.461, 9.143, 9.981], [0.797, 4.043, 5.392], [1.661, 1.326, 11.356], [3.434, 2.932, 5.684], [7.202, 10.094, 10.185], [5.918, 7.465, 7.161], [4.088, 4.281, 7.783], [10.306, 6.548, 5.39], [9.292, 4.748, 16.608], [8.363, 1.619, 7.734], [0.286, 5.98, 8.528], [10.421, 3.311, 11.816], [2.669, 10.062, 6.234], [7.238, 5.012, 12.002], [9.507, 0.617, 8.356], [7.537, 9.067, 8.989], [5.611, 6.534, 8.454], [2.092, 7.518, 6.22], [8.942, 9.605, 8.461], [4.738, 3.371, 6.586], [7.078, 1.139, 12.101], [10.003, 1.303, 9.733], [7.131, 2.637, 8.124], [1.788, 3.089, 7.646], [8.852, 5.2, 12.116], [5.706, 2.26, 7.357], [6.842, 6.506, 6.224], [6.596, 4.87, 16.204], [0.939, 9.609, 10.282], [0.31, 0.488, 10.882], [4.026, 7.345, 11.74], [5.354, 7.567, 10.852], [3.827, 5.74, 11.928], [2.741, 7.837, 10.887], [4.186, 8.179, 13.11], [3.518, 10.302, 10.386], [3.265, 0.864, 11.586], [10.252, 4.9, 11.384], [1.808, 2.898, 6.008], [3.081, 8.616, 6.868], [3.474, 8.551, 18.728], [1.64, 9.416, 24.637], [1.184, 8.953, 17.534], [5.14, 9.414, 24.633], [3.194, 5.934, 18.788], [1.628, 9.783, 19.315], [-0.283, 10.066, 14.945], [3.391, 3.016, 24.199], [5.233, 3.046, 20.679], [7.612, 3.396, 16.857], [6.557, 7.957, 14.962], [0.563, 4.34, 14.515], [3.393, 4.486, 22.808], [6.892, 4.485, 22.817], [3.428, 1.892, 20.493], [1.649, 6.973, 24.582], [8.595, 6.248, 20.924], [-0.11, 4.489, 22.82], [6.89, 3.012, 24.204], [6.311, 6.28, 18.711], [-0.057, 0.925, 19.199], [8.64, 6.972, 24.588], [3.414, 7.168, 20.444], [8.613, 10.08, 19.223], [3.292, 3.306, 19.076], [4.572, 7.055, 16.573], [1.713, 5.74, 20.98], [1.644, 4.165, 24.629], [6.894, 1.76, 22.618], [5.199, 9.829, 19.325], [3.399, 7.014, 22.623], [-0.117, 1.763, 22.622], [7.019, 3.424, 18.729], [5.143, 5.603, 23.105], [-0.112, 9.734, 22.823], [6.893, 7.012, 22.626], [8.287, 7.607, 17.117], [3.389, 9.734, 22.816], [8.638, 4.163, 24.637], [6.546, 6.772, 16.755], [-0.045, 6.996, 20.466], [3.392, 8.265, 24.21], [1.696, 4.616, 19.183], [-0.11, 8.268, 24.217], [8.64, 5.604, 23.113], [1.659, 0.603, 21.016], [5.142, 1.72, 24.569], [6.891, 8.264, 24.213], [3.389, 1.759, 22.617], [7.146, 8.789, 19.564], [6.893, 9.732, 22.819], [5.142, 6.97, 24.583], [2.809, 7.728, 16.9], [-0.111, 3.016, 24.207], [5.148, 0.583, 20.95], [5.141, 10.848, 23.1], [-0.108, 7.015, 22.631], [8.638, 9.415, 24.641], [1.639, 10.851, 23.106], [5.138, 4.162, 24.63], [6.758, 7.069, 20.488], [1.742, 8.28, 20.633], [1.306, 3.947, 17.208], [9.044, 2.198, 15.888], [1.639, 1.724, 24.574], [8.639, 10.852, 23.107], [6.972, 2.104, 20.463], [1.644, 5.605, 23.107], [8.624, 0.55, 21.01], [8.637, 1.721, 24.58], [0.887, 1.745, 13.969], [5.088, 5.796, 20.942], [9.013, 2.928, 20.498], [0.199, 5.902, 18.868], [3.389, 0.481, 19.077], [10.022, 8.203, 16.26], [6.749, 6.162, 13.028], [6.863, 0.761, 19.02], [0.402, 4.896, 16.183], [5.036, 8.351, 20.714], [9.525, 0.049, 11.816], [2.658, 3.49, 12.736], [7.544, 10.46, 15.061], [-0.138, 1.931, 20.643], [9.095, 0.489, 15.715], [0.985, 3.145, 13.274], [7.541, 9.014, 12.551], [1.096, 6.543, 16.224], [5.688, 9.796, 17.203], [1.179, 3.041, 20.483], [7.536, 7.646, 13.677], [2.815, 8.887, 15.24], [5.078, 4.518, 19.138], [10.017, 8.775, 19.692], [6.19, 1.907, 16.304], [4.886, 10.39, 14.648], [6.025, 0.272, 15.876], [9.084, 10.218, 17.235]]}, "run_times": ["melt and quench of 2 cells with the learned potential PET-MAD, 64 runs (170 atoms): 2,165 to 5,495 s each on 4 vCPUs (AMD EPYC, Intel Xeon).", "r²SCAN relaxation, 128 runs (170 atoms): 115 to 897 s each on 16 vCPUs (AMD EPYC, Intel Xeon).", "HSE06 single point, 4 runs (170 atoms): 672 to 1,406 s each on 16 vCPUs (AMD EPYC, Intel Xeon)."]}